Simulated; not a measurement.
{"formula": "Ca3C3Te", "space_group": "P-6m2", "property": "Bader charges", "method": {"name": "r²SCAN, with Bader's analysis of the density", "program": "our DFT code", "known_error": "In our tests on over 100 crystals, our DFT code's and VASP's mean charges of an element differed by 0.01 e in the median, and by about 0.3 e at most, in perchlorates, where our DFT code's match a calculation with all the electrons."}, "notes": ["Sites are numbered by element in the order of the structure's list, and are given only where an element's atoms differ by 0.05 e or more.", "A Bader charge is not an oxidation state: in a salt it's usually smaller, and in an alloy it also counts how the atoms share the space.", "Our own script averages the atoms' charges, and gives any maximum of the density on a bond between two like atoms of a non-metal or metalloid to those atoms.", "The values leave out spin–orbit coupling.", "The remaining notes are on the crystal's structure and ground state.", "With spin–orbit coupling a gap in r²SCAN is usually too narrow, so it needn't be nearer the real one than the gap without."], "caution": "The crystal's structure or ground state is in some doubt; see the notes after the results.", "values": {"mean_charges_e": {"Ca": 1.47, "C": -0.99, "Te": -1.43}, "charges_of_unlike_sites_e": {"C1": -1.25, "C2": -0.86}, "mean_basin_volumes_Å3": {"Ca": 14.2, "C": 18.5, "Te": 45.1}}, "structure": {"cell": {"a": 4.157, "c": 9.571}, "sites": [["Ca", "1a", 0, 0, 0], ["Ca", "2h", "1/3", "2/3", 0.2929], ["C", "1e", "2/3", "1/3", 0], ["C", "2i", "2/3", "1/3", 0.1391], ["Te", "1b", 0, 0, 0.5]], "relaxed_in": "r²SCAN", "starting_structure": "a calculated one from the Open Quantum Materials Database"}, "ground_state": {"method": "r²SCAN", "program": "our DFT code", "energy_above_hull_meV_per_atom": 116, "magnetic_order": "none"}, "notes_on_the_results": {"notes": ["The remaining notes are on the crystal's structure and ground state.", "Without spin–orbit coupling, a narrow gap in r²SCAN of a compound of Sb, Te, Hg or Tl can be too wide as well as too narrow."]}, "run_times": {"this_property": ["Our DFT code, r²SCAN single point with Bader charges (7 atoms, 324 k-points): 11 s on 4 vCPUs (AMD EPYC)."]}}